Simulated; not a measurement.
{"formula": "CrSnSe4", "space_group": "C2/m", "property": "orbital make-up of the electronic states", "method": {"name": "r²SCAN+rVV10, with Löwdin's projections of the states", "program": "our DFT code", "known_error": "In our tests on 61 crystals, our DFT code and VASP agreed within 0.05 eV on a centre and 1 point on a share nine times in ten, but another choice of orbitals often changes a share by 10 to 60% of itself, and typically moves a centre by 0.1 eV, or by 0.3 for an early metal's d and 0.7 for a metal's p."}, "notes": ["Our DFT code projects the states on free atoms' orbitals, made orthogonal by Löwdin's method, and our own script averages over energy, so counts and shares are approximate.", "A shell's centre is the mean energy of the middle 80% of its filled states, over all its element's atoms, and its marks are the means around their 10% and 90% points. Its count includes its share of the bonds, so a formally empty shell has one too.", "Energies are from the Fermi level, and states are counted down to −17 eV. A shell may have gaps between its marks, so its centre is a mean and needn't be a level. Weight in a distant band can pull a mark far out, and the centre too.", "Densities of states are of both spins, and are converged to about 5%, except beside narrow peaks and in dips. Those at the Fermi level are averaged over about 0.1 eV, so beside a steep edge they take in its tail.", "The rest of the states lies in shells that aren't named, such as most elements' outer s, or in no orbital, as between the atoms. Most metals' empty p shells aren't projected on, so their neighbours' counts and shares take in part of that weight.", "These states are calculated without spin–orbit coupling, which would split Se 4p and Sn 5p.", "The remaining notes are on the crystal's structure and ground state.", "Without a U, r²SCAN+rVV10 can turn an insulating sulfide or selenide with moments into a metal, as r²SCAN did GaV₄S₈ in our tests, though most such metals had no gap in HSE06 either.", "r²SCAN+rVV10 can give a metal moments that are too large, or that the real one lacks, and can choose the wrong order."], "values": {"filled_shells": {"Cr 3d": {"electrons_per_atom": 4.8, "centre_eV": -1.83, "lower_mark_eV": -4.5, "upper_mark_eV": -0.6}, "Sn 5s": {"electrons_per_atom": 1.3, "centre_eV": -7.55, "lower_mark_eV": -13.5, "upper_mark_eV": -4.0}, "Sn 5p": {"electrons_per_atom": 2.1, "centre_eV": null, "lower_mark_eV": null, "upper_mark_eV": -1.6}, "Se 4p": {"electrons_per_atom": 4.4, "centre_eV": -2.32, "lower_mark_eV": -4.8, "upper_mark_eV": -0.5}}, "states_at_the_fermi_level_per_eV_per_atom": 0.51, "mean_states_per_eV_per_atom_in_ranges_from_the_fermi_level": {"−1.5 to 0 eV": 0.93, "−0.3 to 0 eV": 0.63, "0 to 0.3 eV": 0.42, "0 to 1.5 eV": 0.15}, "shares_at_the_fermi_level_percent": {"Se 4p": 84, "Cr 3d": 11, "Sn 5p": 2, "the rest": 3}, "states_at_the_fermi_level_per_eV_per_atom_of_its_element": {"Cr 3d": 0.35, "Sn 5s": 0.007, "Sn 5p": 0.053, "Se 4p": 0.65}}, "structure": {"cell": {"a": 11.933, "b": 3.651, "c": 6.566, "beta": 101.39}, "sites": [["Cr", "2a", 0, 0, 0], ["Sn", "2d", 0, 0.5, 0.5], ["Se", "4i", 0.13, 0, 0.3519], ["Se", "4i", 0.3775, 0, 0.1107]], "relaxed_in": "r²SCAN+rVV10", "starting_structure": "a calculated one from the Alexandria database"}, "ground_state": {"method": "r²SCAN+rVV10", "program": "our DFT code", "energy_above_hull_meV_per_atom": 64, "magnetic_order": "antiferromagnetic"}, "notes_on_the_results": {"notes": ["Part of Sn 5p lies far down, among the s bands, which pull its lower mark down to −13.0 eV, and can pull its centre too, which comes out at −5.51 eV, so neither is given as a value.", "Within 1.5 eV of the Fermi level the density of states, per eV and atom and averaged over about 0.1 eV, is highest (1.13) at −1.35 eV. Within 1.5 eV of the Fermi level it is lowest (0.018) at +0.70 eV."]}, "run_times": {"this_property": ["Our DFT code, r²SCAN+rVV10 single point with density of states (12 atoms, 300 k-points, 1,805-point k-mesh for the density of states, spin-polarised): 3.0 min on 16 vCPUs (AMD EPYC)."]}}